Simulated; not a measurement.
{"formula": "Tl3ScSb2S6", "space_group": "C2/m", "property": "refractive index and optical absorption", "method": {"name": "r²SCAN+rVV10 by independent particles, moved to HSE06's gap, without excitons, local fields, phonons or spin–orbit coupling", "program": "dft", "known_error": "In our tests on 54 crystals with direct gaps over 1.2 eV, it missed the refractive index measured below the gap by 3% on average, while Abbe numbers were about a quarter too high, and absorption near the edge was often only half the measured."}, "notes": ["If p, d or f levels of Tl and Sb form a band edge, spin–orbit coupling mixes them, which can brighten a weak or forbidden transition, though not one that parity forbids, and can shrink the spread between polarisations.", "The onsets share the error of HSE06's gap. In our tests on 150 semiconductors to which it gave 1 to 4 eV, HSE06 missed the measured gap by 0.3 eV on average, and was up to about 1 eV too narrow in ionic ones.", "Coordinates of k are in the reciprocal axes of the conventional cell.", "The remaining notes are on the crystal's structure and ground state.", "Without spin–orbit coupling, a narrow gap in r²SCAN+rVV10 of a compound of Sb, Te, Hg or Tl can be too wide as well as too narrow.", "With spin–orbit coupling a gap in r²SCAN+rVV10 is usually too narrow, so it needn't be nearer the real one than the gap without."], "caution": "Some of these results are doubtful; see the notes after them.", "structure": {"cell": {"a": 6.817, "b": 11.788, "c": 7.696, "beta": 107.11}, "sites": [["Tl", "2a", 0, 0, 0], ["Tl", "4g", 0, 0.3313, 0], ["Sc", "2d", 0, 0.5, 0.5], ["Sb", "4h", 0, 0.1668, 0.5], ["S", "4i", 0.2481, 0, 0.7005], ["S", "8j", 0.225, 0.3404, 0.6974]], "relaxed_in": "r²SCAN+rVV10", "starting_structure": "a calculated one from the Alexandria database"}, "values": {"refractive_index_at_long_wavelengths": 3.51, "electronic_permittivity": 12.3, "refractive_index_at_589_nm": 4.59, "refractive_index_at_589_nm_by_polarisation": {"at 42° from a": 4.51, "at 25° from c": 4.61, "along b": 4.65}, "birefringence_at_long_wavelengths": 0.048, "birefringence_at_589_nm": 0.138, "abbe_number": null, "onset_of_direct_absorption_at_1_per_μm_eV": 1.6, "onset_above_band_gap_eV": 0.39, "onset_of_direct_absorption_at_10_per_μm_eV": 2.05, "direct_absorption_at_589_nm_per_μm": 13, "efficiency_of_an_ideal_solar_cell_0.5_μm_thick_by_direct_absorption_percent": 21.7}, "ground_state": {"method": "r²SCAN+rVV10", "program": "dft", "energy_above_hull_meV_per_atom": 25, "magnetic_order": "none"}, "notes_on_the_results": {"notes": ["Every transition is moved up by 0.30 eV, which makes the least direct gap 1.24 eV, as in HSE06. The band gap in HSE06 is 1.21 eV, and without phonons nothing is absorbed between the two.", "The transition across r²SCAN+rVV10's least direct gap, at the zone-boundary point k = (0, 1, 0), is forbidden or nearly so: its Kane energy 2|p|²/m is under 0.01 eV. The first transition at that point whose mean Kane energy is 1 eV or more lies 0.34 eV higher.", "Direct absorption that is under 1 per μm, but can still matter in a thick piece, begins at the least direct gap of 1.24 eV.", "Some polarisation reaches 1 per μm at 1.58 eV, and at 1.69 eV all of them do, a spread of 0.11 eV. The first polarisation lies at 7° from a and the last perpendicular to the ab plane, 84° apart.", "Up to 8 eV, the mean ε₂, smoothed by 0.1 eV, has peaks of 20 at 2.8 eV and 17 at 4.2 eV.", "Light of 589 nm lies above the direct gap, so the index there is the real part of a complex one, which we haven't tested and which can change fast with the wavelength. The mean index rises by 0.5744 from 656 to 486 nm, for an Abbe number of 6.3, which doesn't count, since the crystal absorbs at or near those wavelengths.", "Sunlight (AM1.5G) offers 39.5 mA/cm² above the band gap of 1.21 eV, of which a film 500 nm thick on a mirror, with no reflection at its front, absorbs 26.1. With only the radiative loss of a perfect absorber with that gap, a film's efficiency would be 21.7%.", "Spin–orbit coupling, which is left out, narrows the least direct gap by 0.15 eV, and may move the onsets by as much."]}, "run_times": {"this_property": ["HSE06 single point with band energies (12 atoms, 63 k-points, bands at 7 k-points): 18 s on 16 vCPUs (AMD EPYC).", "r²SCAN+rVV10 single point with independent-particle optics (12 atoms, 5×5×5 k-mesh, 118 bands, k·p interpolation between the k-points): 27 s on 16 vCPUs (Intel Xeon).", "r²SCAN+rVV10 single point with independent-particle optics (12 atoms, 5×5×5 k-mesh, 1 k-point for the optics, 24 empty bands): 21 s on 16 vCPUs (Intel Xeon).", "Together these used 18 vCPU-minutes."]}}